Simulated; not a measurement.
{"formula": "Ra2NiBr6", "space_group": "P2_1/c", "property": "magnetic ground state among collinear orders", "method": {"name": "r²SCAN+U+rVV10 (U = 2.4 eV on Ni)", "program": "dft", "known_error": "On oxides and halides with a U in our tests, it told rightly whether a magnet has a net moment or is an antiferromagnet in 158 of 184, missed measured ordered moments by 0.3 μB on average, and gave an order to 10 of 11 that really have none."}, "notes": ["The moments are spins alone, and a site's is that within a sphere whose radius is about 0.4 of its atom's shortest bond.", "A label such as Br1 counts that element's sites, in the structure's order.", "The values with spin–orbit coupling rest on a further run, with no atom moved and the spins started along c. All the others leave it out.", "Nearly all the compounds of Ra from which the hull is built are copies of like elements' compounds, so a missing competing phase is likelier than usual.", "In our tests on five chlorides and bromides, the gap in r²SCAN with a U was up to 1.5 eV too narrow."], "caution": "Some of these results are doubtful; see the notes after them.", "values": {"magnetic_order": "antiferromagnetic", "kind_of_order_is_decided_in_this_method": true, "net_moment_μB_per_formula_unit": 0.0, "site_moments_μB": {"Ni": [1.62, -1.62], "Br1": [0.04, -0.04], "Br2": [0.04, -0.04], "Br3": [0.05, -0.05]}, "with_spin_orbit": {"sizes_of_spin_moments_μB": {"Ni": 1.62}}, "without_it_on_the_same_k_points": {"sizes_of_spin_moments_μB": {"Ni": 1.62}}, "list_of_orders": [{"order": "the ground state's order (spins opposed in none of the Ni–Ni pairs at 7.27 Å, all at 7.31 Å and 2/3 at 7.32 Å)", "energy_meV_per_magnetic_atom": -4.5}, {"order": "spins opposed in all of the Ni–Ni pairs at 7.27 Å, half at 7.31 Å and 2/3 at 7.32 Å", "energy_meV_per_magnetic_atom": -4.1}, {"order": "spins opposed in none of the Ni–Ni pairs at 7.27 Å, half at 7.31 Å and 2/3 at 7.32 Å", "energy_meV_per_magnetic_atom": -3.3}, {"order": "spins opposed in all of the Ni–Ni pairs at 7.27 Å, none at 7.31 Å and 2/3 at 7.32 Å", "energy_meV_per_magnetic_atom": -3.1}, {"order": "parallel spins", "energy_meV_per_magnetic_atom": 0}]}, "structure": {"cell": {"a": 7.272, "b": 7.321, "c": 12.644, "beta": 124.94}, "sites": [["Ra", "4e", 0.2615, 0.044, 0.7506], ["Ni", "2a", 0, 0, 0], ["Br", "4e", 0.1973, -0.0065, 0.2441], ["Br", "4e", 0.2339, 0.7224, 0.0221], ["Br", "4e", 0.3023, 0.2121, 0.0259]], "relaxed_in": "r²SCAN+U+rVV10 (U = 2.4 eV on Ni)", "starting_structure": "a guess, made by putting other elements into a known structure and scaling its cell"}, "ground_state": {"method": "r²SCAN+U+rVV10", "program": "dft", "energy_above_hull_meV_per_atom": 13}, "notes_on_the_results": {"notes": ["By their coarse meshes of k-points, the list's energies can be several meV off.", "The crystal's relaxation moved far from the starting structure.", "Spins are parallel out to 7.27 Å, and opposed in all of the Ni–Ni pairs at 7.31 Å and in 2/3 at 7.32 Å. The spins form alternating (001) layers, 5.2 Å apart. With its spins parallel, the net moment is 2.00 μB per formula unit, which counts the spin outside the spheres too.", "This is the lowest state found from 14 collinear starts. The list's distances and energies, per Ni, are from rougher runs with fewer k-points, on the structure relaxed from parallel spins. With the full k-points, and relaxed only where that promised a gain, this state lies 4.5 meV per Ni below parallel spins. Relaxing this order promised next to no gain, so its structure is the one to which the parallel start relaxed. The list leaves out further states, from −3.0 up."]}}